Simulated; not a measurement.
{"formula": "Hg2(AsO4)F", "space_group": "C2/c", "property": "point defect", "of": {"defect": "F vacancy"}, "method": {"name": "DD-RSH-CAM supercell at one k-point, with the atoms held where r²SCAN left them after a search in PBEsol, and corrected for its size", "program": "VASP 6.6.1, with our DFT code for the band gap and the permittivities, and pydefect 0.10.1 for the correction", "known_error": "Seven anion vacancies' levels were 0.2 eV from measured ones on average."}, "notes": ["Charges from +1 to −1 were calculated, in a supercell of 96 atoms whose images lie 11.8 Å apart. There, at one mean-value k-point, away from Γ, VASP relaxed five defect structures with PBEsol, and then, with r²SCAN, the best at each charge that the defect held. A relaxation stops, often at its first step in the second functional, once it is predicted to gain under 4 meV more in the first or 8 meV in the second, and that gain is counted. One that runs out of steps may have up to 50 meV left. The size correction (after Kumagai and Oba) uses a static permittivity of 10.7 to 15.9 by axis.", "The remaining notes are on the crystal's structure and ground state.", "The gap in r²SCAN is typically 20 to 30% too narrow, by our tests."], "caution": "Some of these results are doubtful; see the notes after them.", "structure": {"cell": {"a": 14.915, "b": 6.748, "c": 11.815, "beta": 124.04}, "sites": [["Hg", "8f", 0.0527, 0.2473, 0.4868], ["Hg", "8f", 0.1518, 0.3871, 0.8414], ["As", "8f", 0.1777, 0.1076, 0.3053], ["O", "8f", 0.0852, 0.0593, 0.1381], ["O", "8f", 0.1358, 0.2995, 0.3575], ["O", "8f", 0.1878, 0.0847, 0.904], ["O", "8f", 0.2034, 0.3414, 0.6752], ["F", "8f", 0.0124, 0.4147, 0.8913]], "relaxed_in": "r²SCAN", "starting_structure": "a guess, made by putting other elements into another crystal's structure, and relaxing or resizing it with learned potentials"}, "values": {"host_band_gap_eV": 3.75, "stable_charges": [1, 0], "transition_levels": [{"charges": "+1/0", "above_valence_band_eV": 3.72, "below_conduction_band_eV": 0.03, "kind": "shallow donor"}]}, "ground_state": {"method": "r²SCAN", "program": "our DFT code", "energy_above_hull_meV_per_atom": 0, "magnetic_order": "none"}, "notes_on_the_results": {"notes": ["VASP then ran DD-RSH-CAM on two of the defect's structures and on the perfect cell, with the atoms held. Those are the states that were stable in r²SCAN or might become so, and the hybrid hasn't tested any other charge. The valence-band top is the perfect cell's highest level, moved by r²SCAN's step from its k-point to the true top, and the gap of 3.7 eV is DD-RSH-CAM's by our DFT code. These values leave out spin–orbit coupling, which narrows the ground state's gap by 0.05 eV. DD-RSH-CAM's share of exact exchange falls from 100% at short range to 26% at long range, which is the inverse of the crystal's electronic permittivity, and is half way between at 0.4 Å.", "As the Fermi level rises through the gap, the defect's charge goes from +1 to 0. (+1/0) is shallow: no deeper state of its electron was found, and a hydrogen-like model with a calculated band mass of 0.33 free-electron masses binds it by roughly 0.03 eV. No negative state was found to be stable in the gap.", "Counting from the valence-band top, the study from r²SCAN's energies, in HSE06's gap of 2.2 eV, has (+1/0) shallow, about 0.03 eV from the conduction-band bottom by a hydrogen-like model.", "At a charge of +1, its 4 nearest Hg (at first 2.42 to 2.47 Å away) move about 0.2 Å outwards, and its 2 nearest O (at first 2.84 to 2.90 Å away) move about 0.1 Å inwards.", "In DD-RSH-CAM some of the charge is in a band at a charge of 0, so that state is left out.", "These further numbers aren't settled. A state at a charge of 0 isn't counted, since some of the charge is in a band. If it is counted, then by DD-RSH-CAM's own states, at +1 and 0, (+1/0) lies 0.07 eV below the conduction-band bottom. The energy of so spread an electron depends on the cell. At its one k-point, the perfect crystal's lowest empty level lies 0.41 eV above the conduction-band bottom, and the electron gains up to 0.40 eV by exchange with itself.", "A shallow level's depth isn't the hybrid's own, since the model takes its mass and permittivity from the study in r²SCAN. In our tests on nine oxides of Zn, Cd or main-group metals, DD-RSH-CAM's gap was always wider than the measured one, by 0.7 eV on average. So this gap may be too wide, and levels may lie nearer one edge or both than is given."]}, "run_times": {"this_property": ["Our DFT code, r²SCAN DFPT permittivity and Born charges with their ground state (32 atoms, 60 k-points, further k-points of its own for the field's response): 4.3 min on 16 vCPUs (Intel Xeon).", "Our DFT code, RPA@r²SCAN dielectric matrix at one q-point with its ground state (32 atoms, 3 k-points, 2,056 empty bands, 150 eV screening cutoff): 2.5 min on 16 vCPUs (Intel Xeon).", "Our DFT code, DD-RSH-CAM single point (32 atoms, 45 k-points): 4.5 min on 32 vCPUs (Intel Xeon).", "Our DFT code, DD-RSH-CAM's screened stand-in single point with band energies (32 atoms, 45 k-points, bands at 1 k-point): 7.1 min on 32 vCPUs (Intel Xeon).", "Our DFT code, r²SCAN single point (32 atoms, 24 k-points): 27 s on 4 vCPUs (Intel Xeon).", "Our DFT code, r²SCAN single point (32 atoms, 72 k-points): 18 s on 16 vCPUs (Intel Xeon).", "Our DFT code, HSE06 single point with band energies (32 atoms, 45 k-points, bands at 1 k-point): 8.7 min on 32 vCPUs (Intel Xeon).", "Our DFT code, r²SCAN single point with band energies (32 atoms, 45 k-points, bands at 4 k-points): 13 s on 16 vCPUs (AMD EPYC).", "Our DFT code, r²SCAN DFPT Γ-point phonons, permittivity and Born charges with their ground state (32 atoms, 60 k-points, further k-points of its own for the field's response): 14 min on 16 vCPUs (Intel Xeon).", "pydefect, finite-size charge corrections, 5 runs: 2 s each on 4 vCPUs, summing to 10 s.", "Its runs, timed or not, include those on the perfect crystal, and the semilocal search for the defect's structures."]}}